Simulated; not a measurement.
{"title": "HCl adding across the Si–N back bond (to *NH) of (*N)₂(*NH)SiH, on β-Si₃N₄(0001) with 6.0 Si–H and 6.0 NH per nm²", "sort": "addition across a back bond", "process": "chemical etching, by neutral molecules or atoms in a vacuum, with no ions, light or solvent", "equation": "(*N)₂(*NH)SiH + HCl(g) → (*N)₂SiHCl···*NH₂", "notation": "A star marks an atom that is bound to the rest of the solid, a dot a dangling bond, and (g) one molecule or atom in the gas.", "surface": "β-Si₃N₄(0001) with 6.0 Si–H and 6.0 NH per nm².", "molecules": ["HCl, hydrogen chloride"], "series": [{"series": "A molecule breaks one of a surface atom's bonds (the proton's relay: none; the surface: β-Si₃N₄(0001) with 6.0 Si–H and 6.0 NH per nm²; the site: 1; the bond: to *NH (a back bond); the atom's end groups: H; the atom's bonds to the solid: 3)", "what_changes": "the etchant", "here": "HCl"}, {"series": "A molecule breaks one of a surface atom's bonds (the etchant: HCl; the proton's relay: none; the surface: β-Si₃N₄(0001) with 6.0 Si–H and 6.0 NH per nm²; the site: 1; the atom's end groups: H; the atom's bonds to the solid: 3; the kind of bond: one to the solid)", "what_changes": "the bond", "here": "to *NH (a back bond)"}, {"series": "A molecule breaks one of a surface atom's bonds (the etchant: HCl; the proton's relay: none; the atom's end groups: H; the atom's bonds to the solid: 3; the kind of bond: one to the solid)", "what_changes": "the surface and its site, and where an atom has unlike bonds the one that breaks", "here": "β-Si₃N₄(0001) with 6.0 Si–H and 6.0 NH per nm²; site 1; (*N)₂(*NH)SiH; bond to *NH (a back bond)"}], "method": {"slab": "The slab was cut from the bulk crystal, with five atomic planes. Its lowest layers are held at the bulk's places, and their cut bonds are capped with H. Its top was annealed with the learned potential PET-MAD-S 1.6, and r²SCAN+rVV10 then chose among several forms. For this record DFT relaxed all but the 60 held atoms of the slab's 141 (Si₄₅N₆₀H₃₆), in a periodic cell of 13.16 by 13.16 Å at 120° (1.50 nm²) that is 22.5 Å high. The cell's sides and the held atoms' places were set beforehand, with our DFT code, another plane-wave PAW code.", "dft": "Plane-wave PAW DFT in VASP 6.6.1, with a cutoff of 500 eV, the Γ point alone, Gaussian smearing of 0.01 eV and a dipole correction. Each gas is one molecule in a box, at the same cutoff. The PAW datasets are VASP's Cl_h, H_GW, N_GW_new and Si, whose projectors are applied in real space on slabs. Structures were converged on r²SCAN+rVV10's own forces, to 0.03 eV/Å unless a doubt says otherwise, by our optimiser, in which a learned potential only chooses the next point. Each energy is then a single point from a fresh start, with its total moment held at a whole number. Where a closed shell on a slab had orbitals that polarise easily, or a narrow gap, a start with opposed moments was tried too, and a triplet if that won, if the gap was narrow or, in r²SCAN+rVV10, if one atom had filled and empty levels close together. A molecule with a small gap was tried at other total moments. Other methods began from r²SCAN+rVV10's moments, and on a slab kept an open shell's total. The lowest state is given, and that search can miss a lower one. The values in HSE06-D3(BJ), rev-vdW-DF2 and RPBE are such single points on r²SCAN+rVV10's structures, and not those methods' own minima or saddles. RPBE has no dispersion term, so can put a state that dispersion binds, as it does a large adsorbed molecule, far too high. Short launches in RPBE start each run, seed its spins, and print the charges of r²SCAN+rVV10's orbitals, which they then hold still. Their energies and forces, of which VASP can warn, aren't used. HSE06's exact exchange is on VASP's coarser grid (PRECFOCK = Fast), which by an estimate puts about 1% of such cases off by 0.02 to 0.05 eV, or over 10% of a small value.", "search": "Paths were searched with the potential PET-MAD (PET-MAD-S 1.6, learned from r²SCAN without spin), with D3(BJ) added. From 1 choice of reacting atoms it relaxed 95 poses with the bonds half made, tried to climb from 2 of them to saddles, and drove the bonds from 26 other starts, and found 24 paths, repeats included. 5 of the lowest paths were then tried in DFT. The record gives one that runs downhill from the gas if there is one, and otherwise the lowest, preferring those without side reactions. Each saddle has a negative curvature in DFT, and was followed down on both sides. A lower path, or another reaction altogether, may exist. Any barrier between the gas and the path's start wasn't searched for in DFT. Beside those counts, a second search from 21 new starts, with another learned potential, offered DFT no further path. The lowest product was also sought by a second search, from new starts. Adsorbed forms were then sought again, by 114 relaxations on PET-MAD, this time also keeping those in which a proton passes to a base. DFT relaxed 1 of the new forms. DFT also relaxed an adsorbed form that an earlier search had met on this surface, for this step or another. That gave the adsorbed complex.", "clusters": "A value “on a cluster” is the slab's in HSE06-D3(BJ), plus the named method's less HSE06-D3(BJ)'s on H10ClN3Si2, which is cut from each structure around the reacting atoms, with H on its 7 cut bonds. A gas is its own cluster. Those runs are PySCF's, all-electron and scalar-relativistic (X2C), with density fitting and no counterpoise correction. The functionals are in x2c-TZVPPall with added diffuse functions, and the VV10 and rVV10 terms are evaluated on densities that were converged without them. CCSD(T) is on restricted Hartree–Fock orbitals in x2c-TZVPPall, with a frozen core, and without the empty natural orbitals that MP2 and HSE06 hardly fill. MP2 adds those orbitals and the step to x2c-QZVPPall with diffuse functions, without extrapolating. Whatever the cluster leaves out, such as most of a molecule's binding by dispersion, stays the hybrid's. In six steps of deposition, ωB97M-V's values on a cluster lay a mean 0.07 eV (6%) from its values on the whole slab in our DFT code, mostly binding more, and 0.19 eV (25%) for one adsorption.", "zero_point_terms": "They are harmonic, from the vibrations of 9 atoms at and around the reacting bonds, with all the others held. DFT's are from central differences of 0.03 Å, which soften the turning of an X–H, so that a free H₂'s or HF's reads up to about 200i cm⁻¹. "}, "known_errors": ["Where 17 saddles from the same search were set against experiments, mostly for small molecules on silicon and metals, r²SCAN+rVV10's energy from the gas was off by 0.38 eV on average (70% of their mean size), and too low in 16. Against seven measured activation energies of eliminations from silanes, halodisilanes and germanes in the gas, r²SCAN+rVV10 with zero-point terms was off by 0.18 eV on average (8%), and missed our mark on the changes between like reactions (0.28 eV off, or about 100% of their mean size). On those molecules ωB97M-V (7%) and CCSD(T) (5%) met our marks. The highest step of one atom's removal didn't predict the measured activation energies of eight whole etches of Si and SiO₂, and missed our mark. Three of those, all by halogens or their atoms, had a stage for which no path to a stable product was found, and the other five were off by 0.8 eV on average (about 80%). These checks, and any counts of repeated searches, are from calculations in our DFT code, another code. The quickest 26 of 28 steps that were searched afresh in both codes had the same sort of outcome, though in one a search found only a part of the path. Their r²SCAN+rVV10 barriers and other energies differed by a mean 0.018 eV (under 2%), and by at most 0.05 eV but for two reaction energies (0.13 and 0.28 eV), whose searches probably found different products. The other 2 weren't compared.", "In a random 44 steps with a whole barrier, a harder search from another seed moved that by a mean 0.04 eV (3%), and lowered no highest saddle by over 0.05 eV, but in two it found only a barrier 0.3 or 0.5 eV (5 or 48%) higher. Of eight with a partial or stray path, it lowered one by 1.05 eV (75% of those barriers' mean). Of 11 with no barrier, it gave a saddle in one. ", "Energies are electronic ones, extrapolated to no smearing, with no zero-point, thermal or entropy terms and no spin–orbit coupling. They hold for this slab and coverage, and the slab's size wasn't varied for this case.", "A lower adsorbed form may still lie nearby. "], "doubts": ["The crystal's own narrow channels run straight through the slab, to its held back.", "Some of these results are doubtful; see the notes after them."], "reacting_bonds": {"mechanism_searched": "The reacting Si atom gains Cl, and its N gains H. The learned potential found no product in which those two stay apart, so they may keep a dative bond (···).", "site_and_mechanism": "directly", "bonds_to_form": ["Si85–Cl142", "N99–H143"], "bonds_to_break": ["Cl142–H143"], "bonds_free_to_break_or_stay": ["Si85–N99"]}, "outcome": "No stable product was found. The atoms had to be dragged into the product's bonding, and fell out of it when they were let go. Any saddle among the states only leads to an intermediate on the way. ", "values": [{"quantity": "barrier", "definition": "The step has no stable product, and so no barrier.", "eV": null}, {"quantity": "adsorption energy"}], "notes": ["In the adsorbed complex a proton is already shared or has passed to a base, and no other bond has changed. That is the lowest state found before the highest saddle.", "No rate is given, since the barrier or the vibrations that were calculated don't support one."], "states": {"about": "All of these are r²SCAN+rVV10's, unless a key names another method. An atom's number is its place in the cell, and a bonded neighbour is any atom within about 1.3 times the sum of the covalent radii, which at a saddle can be a mere contact. Energies count from the surface before the step, with any arriving gas far away. An imaginary wavenumber is from DFT's curvature along a direction that the optimiser's model gave, so its size is roughly a lower limit. Stiff vibrations are the harmonic ones above 1300 cm⁻¹, of the atoms around the reacting bonds alone. A slab's gap and edges are those of the whole thin slab at its k-points, surface states and underside included, so they aren't the material's own. Where a molecule has no bound empty level, its LUMO is a state of its box. The dipole is the whole cell's, and is positive where its positive end is on top. Bader's charges are from VASP's smooth valence density, in basins that critic2 found, and in tests lay up to 0.23 e from those of our DFT code (about 6% of Si's, and 10% of H's). ", "in_order": [{"state": "the surface before the step", "is": "a minimum", "lengths_Å": {"Si85–N99": 1.71}, "stiff_vibrations_per_cm": [2218, 3538], "bonded_neighbours_Å": {"Si85": "H133 1.48, N99 1.71, N94 1.73, N79 1.73", "N99": "H132 1.01, Si85 1.71, Si72 1.72"}, "bader_charges_e": {"Si85": 2.99, "N99": -1.99}, "gap_eV": {"r²SCAN+rVV10": 4.51, "HSE06-D3(BJ)": 4.91}, "band_edges_from_the_vacuum_eV": {"r²SCAN+rVV10": {"highest_filled": -5.15, "lowest_empty": -0.64}, "HSE06-D3(BJ)": {"highest_filled": -5.74, "lowest_empty": -0.83}}, "dipole_e_Å": -0.03, "angles_deg": {"Si85–N99–Si72": 128}}, {"state": "the arriving gas", "is": "a molecule of HCl", "lengths_Å": {"Cl142–H143": 1.28}, "stiff_vibrations_per_cm": [2979], "bonded_neighbours_Å": {"Cl142": "H143 1.28", "H143": "Cl142 1.28"}, "bader_charges_e": {"Cl142": -0.3, "H143": 0.3}, "homo_lumo_gap_eV": {"r²SCAN+rVV10": 7.79, "HSE06-D3(BJ)": 8.3}}, {"state": "the adsorbed complex", "is": "a minimum off the path, the lowest that was found before the step's heavy atoms react, which may lie at another site", "energy_eV": -0.49, "lengths_Å": {"Cl142–H143": 3.2, "H143–N99": 1.03, "Cl142–H132": 1.92}, "stiff_vibrations_per_cm": [1515, 2224, 2276, 3348], "bonded_neighbours_Å": {"N99": "H143 1.03, H132 1.10, Si85 1.83, Si72 1.83", "H132": "N99 1.10", "Cl142": "none", "H143": "N99 1.03"}, "bader_charges_e": {"N99": -1.83, "H132": 0.52, "Cl142": -0.76, "H143": 0.47, "sum over the atoms from the gas": -0.29}, "gap_eV": {"r²SCAN+rVV10": 4.54, "HSE06-D3(BJ)": 4.92}, "dipole_e_Å": -0.76}, {"state": "the path's start", "is": "a minimum", "energy_eV": -0.31, "lengths_Å": {"Si85–Cl142": 4.83, "N99–H143": 3.01, "Cl142–H143": 1.31, "Si85–N99": 1.72}}, {"state": "the saddle", "is": "a saddle", "energy_eV": 0.15, "lengths_Å": {"Si85–Cl142": 4.15, "N99–H143": 1.29, "Cl142–H143": 1.6, "Si85–N99": 1.8}, "angles_deg": {"H143–Cl142–Si85": 22, "N99–Si85–Cl142": 34, "Cl142–H143–N99": 155, "Si85–N99–H143": 123}, "imaginary_wavenumber_per_cm": 773, "stiff_vibrations_per_cm": [1547, 2279, 3377], "bonded_neighbours_Å": {"Si85": "H133 1.47, N94 1.72, N79 1.73, N99 1.80", "N99": "H132 1.02, H143 1.29, Si72 1.79, Si85 1.80", "Cl142": "H143 1.60", "H143": "N99 1.29, Cl142 1.60"}, "bader_charges_e": {"Si85": 2.97, "N99": -1.85, "Cl142": -0.66, "H143": 0.46, "sum over the atoms from the gas": -0.19}, "gap_eV": {"r²SCAN+rVV10": 4.57, "HSE06-D3(BJ)": 4.96}, "dipole_e_Å": -0.67}, {"state": "intermediate 1", "is": "a minimum", "energy_eV": -0.49, "lengths_Å": {"Si85–Cl142": 4.34, "N99–H143": 1.03, "Cl142–H143": 3.2, "Si85–N99": 1.83}}, {"state": "the path's end", "is": "no minimum, but the point to which the atoms were dragged", "energy_eV": 0.3, "lengths_Å": {"Si85–Cl142": 2.63, "N99–H143": 1.03, "Cl142–H143": 2.97, "Si85–N99": 1.85}}]}, "structures": {"about": "Positions in Å of the reacting groups and the atoms that hold them, with the vacuum along +z. The minima and saddles are r²SCAN+rVV10's. The slab is periodic in its plane, so two bonded atoms may be printed a cell apart.", "the path's start": "Si72 -1.16 2.41 11.57; N79 1.97 1.39 11.53; Si85 1.56 2.20 13.01; N94 2.19 3.80 13.16; N99 -0.15 2.38 12.96; H132 -0.56 2.87 13.75; H133 2.01 1.40 14.16; Cl142 -2.26 3.35 15.74; H143 -2.27 2.22 15.08", "the saddle": "Si72 -1.20 2.40 11.53; N79 1.93 1.38 11.56; Si85 1.56 2.22 13.02; N94 2.18 3.82 13.14; N99 -0.21 2.52 13.01; H132 -0.27 3.54 13.14; H133 1.90 1.39 14.18; Cl142 -1.78 3.23 15.26; H143 -0.92 2.54 14.10"}, "notes_on_the_results": {"doubts": ["Another proposed path, which might be lower, came to nothing in DFT. The path has a hump, beyond which no minimum was found."]}, "run_times": ["search for the lowest product with the learned potential PET-MAD and D3(BJ), 2 runs (143 atoms): 506 to 537 s each on 16 vCPUs (AMD EPYC).", "search for the step's paths with the learned potential PET-MAD and D3(BJ) (143 atoms): 9,001 s on 16 vCPUs (AMD EPYC).", "starts for a second search with the learned potential PET-MAD and D3(BJ) (143 atoms): 476 s on 8 vCPUs (AMD EPYC).", "searches for saddles and their ends with a learned potential, and not DFT (143 atoms): 35 s on one shared H100.", "first guesses at the step's saddles with the learned potential PET-MAD and D3(BJ) (143 atoms): 397 s on 16 vCPUs (AMD EPYC).", "relaxations with a learned potential, and not DFT (143 atoms): 46 s on one shared H100.", "search for adsorbed complexes with the learned potential PET-MAD and D3(BJ) (143 atoms): 558 s on 16 vCPUs (AMD EPYC).", "single points of a molecule or a capped cluster in HSE06-D3(BJ), ωB97M-V, r²SCAN+rVV10, in a triple-zeta basis, in PySCF, 4 runs (2 to 16 atoms): 6 to 113 s each on 8 vCPUs (AMD EPYC, Intel Xeon).", "CCSD(T) of a molecule or a capped cluster in a triple-zeta basis, with MP2 in a quadruple-zeta one, in PySCF, 4 runs (2 to 16 atoms): 8 to 237 s each on 8 vCPUs (AMD EPYC, Intel Xeon)."]}